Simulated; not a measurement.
{"formula": "CuTiPSe5", "space_group": "P-1", "property": "point defect", "of": {"defect": "Ti on Cu's site", "site": ["Cu", "2i", 0.0355, 0.3471, 0.3714]}, "method": {"name": "r²SCAN+rVV10 supercell at one k-point, searched from several starting structures in PBEsol, corrected for its size, and set against HSE06's band edges", "program": "VASP 6.6.1, with our DFT code for the band edges and the permittivity, and pydefect 0.10.1 for the correction"}, "notes": ["Charges from +3 to +1 were calculated, in a supercell of 96 atoms whose images lie 11.4 Å apart. There, at one mean-value k-point, away from Γ, VASP relaxed 16 defect structures with PBEsol, and then, with r²SCAN+rVV10, the best at each charge that the defect held. A relaxation stops, often at its first step in the second functional, once it is predicted to gain under 4 meV more in the first or 8 meV in the second, and that gain is counted. One that runs out of steps may have up to 50 meV left. The size correction (after Kumagai and Oba) uses a static permittivity of 6.7 to 19.0 by axis, from our DFT code's perturbation theory with r²SCAN. That functional gives this crystal a direct gap of only 0.40 eV, so the permittivity is a rough one, from a coarse k-mesh that avoids the points of high symmetry. Of two sites it is on the one that is lowest at a charge of +3, by 0.10 eV in PBEsol. Its other charges were started only there, and on another site its levels may differ.", "The remaining notes are on the crystal's structure and ground state.", "r²SCAN+rVV10 puts Cu's and Ag's filled d levels too high, so such a compound's gap is typically 0.6 to 1.1 eV too narrow, and can close."], "caution": "Some of these results are doubtful; see the notes after them.", "values": {"host_band_gap_eV": 0.93, "stable_charges": [2, 1, 0], "further_charges_may_be_stable": true, "transition_levels": [{"charges": "+2/+1", "above_valence_band_eV": 0.01, "below_conduction_band_eV": 0.93}, {"charges": "+1/0", "above_valence_band_eV": null, "below_conduction_band_eV": null}], "formation_energy_with_fermi_level_at_valence_band_top_eV": {"+3": 1.88, "+2": 1.59, "+1": 1.6, "0": null}, "formation_energy_with_fermi_level_in_mid_gap_eV": 2.07, "growth_for_these_energies": {"favours_the_defect": "most", "chemical_potentials_from_elements_at_0_K_eV": {"Ti": -3.69, "Cu": -0.46}, "in_equilibrium_with": ["solid TiSe₂ from the Materials Project", "solid TiP₂Se₆ (structure by analogy)", "solid Cu₂P₇ from the Materials Project"]}, "opposite_growth": {"chemical_potentials_from_elements_at_0_K_eV": {"Ti": -4.1, "Cu": -0.48}, "in_equilibrium_with": ["elemental Se", "solid Cu₂PSe₄ from OQMD"], "adds_to_formation_energy_eV": 0.39}, "unpaired_electrons": {"+2": 1, "+1": 2}}, "structure": {"cell": {"a": 7.29, "b": 7.202, "c": 15.276, "alpha": 78.32, "beta": 89.96, "gamma": 76.75}, "sites": [["Cu", "2i", 0.0355, 0.3471, 0.3714], ["Cu", "2i", 0.447, 0.732, 0.8628], ["Ti", "2i", 0.2256, 0.4997, 0.4998], ["Ti", "2i", 0.2727, 0.5028, 0.9999], ["P", "2i", 0.0649, 0.2148, 0.1554], ["P", "2i", 0.4636, 0.6578, 0.6478], ["Se", "2i", 0.0088, 0.4596, 0.8848], ["Se", "2i", 0.0616, 0.2289, 0.529], ["Se", "2i", 0.0925, 0.0806, 0.2943], ["Se", "2i", 0.1534, 0.8667, 0.9257], ["Se", "2i", 0.2516, 0.5549, 0.3283], ["Se", "2i", 0.275, 0.4438, 0.6717], ["Se", "2i", 0.3191, 0.1395, 0.0716], ["Se", "2i", 0.4122, 0.8996, 0.7113], ["Se", "2i", 0.4393, 0.7597, 0.4997], ["Se", "2i", 0.4754, 0.612, 0.1003]], "relaxed_in": "r²SCAN+rVV10", "starting_structure": "a guess, made by putting other elements into another crystal's structure, and relaxing or resizing it with learned potentials"}, "ground_state": {"method": "r²SCAN+rVV10", "program": "our DFT code", "energy_above_hull_meV_per_atom": 0, "magnetic_order": "none"}, "notes_on_the_results": {"notes": ["Aligned by the mean electrostatic potential, HSE06's valence-band top lies 0.24 eV below r²SCAN+rVV10's, and its conduction-band bottom 0.32 eV above r²SCAN+rVV10's, whose gap is 0.37 eV with the supercell's settings. Unless it is said below, a deep level stays put while those edges move, so its depth changes by that edge's shift.", "The level (+1/0) isn't given: a further electron may well be held like the one before it, but this method can't show how deeply. It isn't known whether the defect can turn negative.", "At a charge of +2, with one unpaired electron and 75% of the atoms' spin on two Ti, it has 5 Se at 2.49 to 2.71 Å, where Cu had 4 Se at 2.38 to 2.42 Å, and lies 0.7 Å off the site, and one Se atom has moved 1.1 Å towards the defect's site. At a charge of +1, with two unpaired electrons and 84% of the atoms' spin on three Ti, it has 4 Se at 2.49 Å and 2 Ti at 3.01 Å, where Cu had 4 Se at 2.38 to 2.42 Å and 2 Ti at 2.93 Å, and lies 0.6 Å off the site.", "Where Ti has a partly filled d or f shell, its levels are less sure, since r²SCAN misplaces such a shell. That near the valence-band top, and at so high a charge, (+2/+1) may not lie in the gap at all, given the error of the correction for the cell's size.", "These numbers aren't settled, and are only for information. With the Fermi level at the valence-band top, the formation energy came out at 2.40 eV or less at a charge of 0. A bound isn't a run's energy, but that of the next charge with a weakly bound carrier added.", "At a charge of +3, where it isn't stable, the last carriers may be the band's own, which only so small a cell holds near the defect. The level (+2/+1) lies inside r²SCAN's own valence band, and would leave the gap if it moved with that edge to HSE06's. Each charge's spin was chosen at a k-point that splits degenerate levels, and in PBEsol unless another came close there, so a higher one may be the true one. Only the nearest neighbours are listed, so longer bonds may be left out."], "on_the_method": {"known_error": "This sort of defect wasn't checked systematically, but donors' levels deeper than 0.1 eV were 0.4 eV from measured ones on average, and anion vacancies' 0.6 eV; formation energies were 0.5 eV off for Schottky and Frenkel pairs, nearly all in halides, and a like calculation of neutral oxygen vacancies was 0.8 eV off."}}, "run_times": {"this_property": ["Our DFT code, r²SCAN single point, 2 runs (32 atoms): 12 s (16 k-points) and 31 s (60 k-points) on 16 vCPUs (AMD EPYC).", "Our DFT code, r²SCAN single point with band energies, 3 runs (32 atoms): from 21 s (24 k-points, bands at 4 k-points) to 87 s (36 k-points, bands at 134 k-points) on 16 vCPUs, summing to 2.4 min.", "Our DFT code, HSE06 single point with band energies (32 atoms, 12 k-points, bands at 2 k-points): 5.8 min on 32 vCPUs (Intel Xeon).", "Our DFT code, HSE06 single point (32 atoms, 12 k-points): 4.2 min on 32 vCPUs (Intel Xeon).", "Our DFT code, r²SCAN DFPT permittivity and Born charges with their ground state (32 atoms, 12 k-points): 32 min on 16 vCPUs (AMD EPYC).", "Our DFT code, r²SCAN DFPT Γ-point phonons with their ground state (32 atoms, 12 k-points): 2.6 min on 16 vCPUs (AMD EPYC).", "pydefect, finite-size charge corrections, 19 runs: 2 to 3 s each on 4 vCPUs, summing to 41 s.", "Its runs, timed or not, include those on the perfect crystal, and any on an element, but not those behind its hull of competing phases."]}}